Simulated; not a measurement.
{"formula": "CaFeZrNbO7", "space_group": "Cc", "property": "band gap", "method": {"name": "HSE06, without phonons or spin–orbit coupling", "program": "dft", "known_error": "In our tests on 44 magnetic insulators of 3d metals, HSE06 missed the measured gap, mostly an edge of absorption, by 0.7 eV on average, and was usually too wide."}, "notes": ["Whether the gap is direct is judged in the zone of the magnetic cell, which is twice as large as the crystal's primitive cell and folds its bands.", "Excitations within a partly filled d shell can absorb light far below this gap.", "The remaining notes are on the crystal's structure and ground state.", "r²SCAN+U can choose the wrong magnetic order, or give one to a crystal that really has none."], "values": {"band_gap_eV": 3.74, "gap_type": "direct", "least_direct_gap_eV": 3.74, "sizes_of_the_largest_moments_within_atomic_spheres_μB": {"Fe": 4.03, "O": 0.17}}, "structure": {"cell": {"a": 12.781, "b": 7.377, "c": 11.495, "beta": 100.81}, "sites": [["Ca", "4a", 0, 0.1244, 0], ["Ca", "4a", 0.2493, 0.1246, 0.5106], ["Fe", "4a", 0.0837, 0.0824, 0.7556], ["Fe", "4a", 0.3742, 0.3838, 0.7415], ["Zr", "4a", 0.0011, 0.357, 0.5228], ["Zr", "4a", 0.2533, 0.3717, 0.9734], ["Nb", "4a", 0.1254, 0.3737, 0.2481], ["Nb", "4a", 0.3702, 0.1117, 0.2596], ["O", "4a", 0.0171, 0.438, 0.7065], ["O", "4a", 0.0257, 0.1633, 0.2195], ["O", "4a", 0.0951, 0.1376, 0.5995], ["O", "4a", 0.1184, 0.3817, 0.4192], ["O", "4a", 0.1349, 0.373, 0.0844], ["O", "4a", 0.1569, 0.1363, 0.906], ["O", "4a", 0.2346, 0.1757, 0.2905], ["O", "4a", 0.2397, 0.4494, 0.7937], ["O", "4a", 0.3298, 0.4171, 0.567], ["O", "4a", 0.3357, 0.172, 0.0853], ["O", "4a", 0.3364, 0.1273, 0.7185], ["O", "4a", 0.4139, 0.3325, 0.9217], ["O", "4a", 0.4224, 0.0808, 0.4319], ["O", "4a", 0.4396, 0.3665, 0.283]], "relaxed_in": "r²SCAN+U (U = 2.5 eV on Fe)", "starting_structure": "a calculated one from the Materials Project"}, "ground_state": {"method": "r²SCAN+U", "program": "dft", "energy_above_hull_meV_per_atom": 21, "band_gap_eV": 2.69, "magnetic_order": "antiferromagnetic"}, "notes_on_the_results": {"notes": ["The remaining notes are on the crystal's structure and ground state.", "Another structure of this formula, one from the Materials Project in space group C2/c, lies 9 meV per atom below the crystal."]}, "run_times": {"this_property": ["HSE06 single point with band energies (88 atoms, 9 k-points, bands at 3 k-points, spin-polarised): 5.3 min on 32 vCPUs (Intel Xeon)."]}}